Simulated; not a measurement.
{"formula": "CaIr2", "space_group": "P6_3/mmc", "property": "relaxed structure and formation energy", "method": {"name": "r²SCAN", "program": "dft", "known_error": "On alloys and other crystals with few anions or none in our tests, it missed measured formation enthalpies by 0.05 eV per atom and volumes by 1.5% on average. Its competing phases and elements may have used any of our builds. Put on one zero, their energies agreed within 0.13 meV per atom in nine of ten, but about one magnetic run in fifty ended in another state."}, "notes": ["A learned potential took the relaxation's first steps, and DFT finished it. No distortion of lower symmetry was looked for, except any that an order of spins or orbitals brings, so the crystal may be unstable against one.", "The values with spin–orbit coupling rest on a further run, with no atom moved. All the others leave it out.", "The hull is built from a list of measured and predicted phases of these elements, in the same method. Most of those were relaxed by a learned potential and then loosely by DFT, which in a few left the potential's cell as it was.", "In our tests the cohesive energies of 22 transition metals missed by 0.4 eV per atom on average, and a compound carries its elements' errors in proportion.", "The states at the Fermi level are averaged over about 0.1 eV.", "A label such as Ir1 counts that element's sites, in the structure's order.", "The formation energy is relative to fcc Ca and fcc Ir."], "caution": "Some of these results are doubtful; see the notes after them.", "structure": {"cell": {"a": 5.304, "c": 8.713}, "sites": [["Ca", "4f", "1/3", "2/3", 0.0687], ["Ir", "2a", 0, 0, 0], ["Ir", "6h", 0.8298, 0.6596, 0.25]], "relaxed_in": "r²SCAN", "before_relaxation": {"source": "a calculated one from the Open Quantum Materials Database", "space_group": "P6_3/mmc", "cell": {"a": 5.332, "c": 8.744}, "sites": [["Ca", "4f", "1/3", "2/3", 0.0679], ["Ir", "2a", 0, 0, 0], ["Ir", "6h", 0.8296, 0.6592, 0.25]]}}, "values": {"formation_energy_eV_per_atom": -0.545, "energy_above_hull_meV_per_atom": 0, "cohesive_energy_eV_per_atom": 5.99, "band_gap_eV": 0.0, "states_at_fermi_level_per_eV_per_atom": 0.7, "unenhanced_sommerfeld_coefficient_mJ_per_K2_per_mol_of_atoms": 1.64, "density_g_per_cm3": 13.28, "volume_Å3_per_atom": 17.69, "magnetic_order": "none", "formation_energy_with_spin_orbit_eV_per_atom": -0.55, "band_gap_with_spin_orbit_eV": 0.0, "states_at_fermi_level_with_spin_orbit_per_eV_per_atom": 0.78, "dimensions_of_bonding": 3, "is_polar": false, "nearest_neighbours_Å": {"Ir–Ir": 2.6, "Ca–Ir": 3.09}, "neighbours": {"Ca": "12 Ir (6 at 3.09, 3 at 3.12 and 3 at 3.16 Å) and 4 Ca (1 at 3.16 and 3 at 3.29 Å)", "Ir1": "6 Ir at 2.68 Å and 6 Ca at 3.12 Å [icosahedron]", "Ir2": "6 Ir (2 at 2.60, 2 at 2.68 and 2 at 2.71 Å) and 6 Ca (4 at 3.09 and 2 at 3.16 Å) [icosahedron]"}, "lowest_mixture_of_other_formulas": [{"formula": "Ca2Ir3", "space_group": "C2/m", "share_of_atoms": 0.833, "formation_energy_eV_per_atom": -0.443, "structure_is_by_analogy": true}, {"formula": "Ir", "share_of_atoms": 0.167}], "energy_above_that_mixture_meV_per_atom": -176}, "measured": ["Measured on CaIr2 (C15, Fd-3m): band gap 0 eV (a metal, no gap).", "Measured on CaIr2 (Fd-3m): band gap 0 eV (a metal, no gap)."], "notes_on_the_results": {"notes": ["Learned potentials relaxed some other structures of this formula and put them higher, and DFT didn't calculate them, so one may still be lower. The nearest is in space group Fd-3m, and is estimated to lie about 25 meV per atom higher.", "The relaxed crystal is itself among the listed phases, one built by analogy with a form of MgIr₂.", "No lower state came from starting with parallel or opposed spins."]}, "run_times": {"relaxation_and_ground_state": ["The learned potential PET-MAD, first guess at the structure, which DFT may not use (12 atoms): 15 s on 4 vCPUs (Intel Xeon).", "r²SCAN single point, 10 runs (12 atoms): from 8 s (196 k-points, light settings) to 30 s (196 k-points, spin-polarised, light settings) on 4 vCPUs (AMD EPYC), summing to 2.8 min.", "r²SCAN single point, 3 runs (spin-polarised, light settings): from 16 s to 30 s (both of those: 24 atoms, 96 k-points) on 16 vCPUs (AMD EPYC), summing to 64 s.", "r²SCAN relaxation (12 atoms, 245 k-points, 5 steps): 11 s on 16 vCPUs (AMD EPYC).", "r²SCAN single point with band energies (12 atoms, 320 k-points, bands at 112 k-points): 12 s on 16 vCPUs (AMD EPYC).", "r²SCAN single point with density of states (12 atoms, 144 k-points, 1,152-point k-mesh for the density of states): 12 s on 16 vCPUs (AMD EPYC).", "r²SCAN+SOC single point with density of states (12 atoms, 144 k-points, 1,152-point k-mesh for the density of states): 31 s on 16 vCPUs (Intel Xeon).", "Together these used 47 vCPU-minutes."]}}